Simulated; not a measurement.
{"formula": "MgMnFe2C", "space_group": "P4/mmm", "property": "magnetic ground state among collinear orders", "method": {"name": "r²SCAN", "program": "dft", "known_error": "On metals of V to Ni other than oxides and halides in our tests, it told rightly whether a magnet has a net moment or is an antiferromagnet in 82 of 96, made strong magnets' net moments 14% too large on average, and gave moments to 13 of 22 that have no magnetic order. Its competing phases and elements may have used any of our builds. Put on one zero, their energies agreed within 0.13 meV per atom in nine of ten, but about one magnetic run in fifty ended in another state."}, "notes": ["The moments are spins alone, and a site's is that within a sphere whose radius is about 0.4 of its atom's shortest bond.", "r²SCAN puts the magnetic metals Cr, Fe and Co too low in energy beside many of their compounds, so one that has been made can seem unstable, most of all where that element is among its competing phases.", "Plain r²SCAN's moments in the antiferromagnetic metals that we tested were about right where the measured ones are large, but 1 to 2 μB too high where those are about 2 μB or less. Plain r²SCAN also gives moments, small or large, to many metals that have no magnetic order."], "caution": "Some of these results are doubtful; see the notes after them.", "structure": {"cell": {"a": 3.874, "c": 4.069}, "sites": [["Mg", "1a", 0, 0, 0], ["Mn", "1c", 0.5, 0.5, 0], ["Fe", "2e", 0, 0.5, 0.5], ["C", "1d", 0.5, 0.5, 0.5]], "relaxed_in": "r²SCAN", "starting_structure": "a calculated one from the Alexandria database"}, "values": {"magnetic_order": "antiferromagnetic", "kind_of_order_is_decided_in_this_method": true, "net_moment_μB_per_formula_unit": 0.0, "site_moments_μB": {"Mg": [0.06, -0.06], "Mn": [3.02, -3.02], "Fe": [2.32, -2.32], "C": [0.12, -0.12, 0.0]}, "list_of_orders": [{"order": "the ground state's order (spins opposed in 1/4 of the Fe–Fe pairs at 2.73 Å, 1/4 of the Fe–Mn pairs at 2.81 Å and half of the Mn–Mn pairs at 4.10 Å)", "energy_meV_per_magnetic_atom": -2.7}, {"order": "parallel spins", "energy_meV_per_magnetic_atom": 0}, {"order": "spins opposed in half of the Fe–Fe pairs at 2.73 Å, half of the Fe–Mn pairs at 2.81 Å and all of the Mn–Mn pairs at 4.10 Å", "energy_meV_per_magnetic_atom": 27}, {"order": "spins opposed in all of the Fe–Fe pairs at 2.73 Å, half of the Fe–Mn pairs at 2.81 Å and all of the Mn–Mn pairs at 4.10 Å", "energy_meV_per_magnetic_atom": 107}, {"order": "Fe opposed to Mn (spins opposed in none of the Fe–Fe pairs at 2.73 Å, all of the Fe–Mn pairs at 2.81 Å and none of the Mn–Mn pairs at 4.10 Å)", "energy_meV_per_magnetic_atom": 114}]}, "ground_state": {"method": "r²SCAN", "program": "dft", "energy_above_hull_meV_per_atom": 95}, "notes_on_the_results": {"notes": ["By their coarse meshes of k-points, the list's energies can be several meV off.", "Spins are opposed in 1/4 of the Fe–Fe pairs at 2.74 Å and in 1/4 of the Fe–Mn pairs at 2.81 Å. The spins form (111) layers 2.3 Å apart, two up and two down.", "This is the lowest state found from 15 collinear starts. The list's distances and energies, per Mn or Fe atom, are from rougher runs with fewer k-points, on the structure relaxed from parallel spins. With the two compared states relaxed and with the full k-points, this state lies 23 meV per Mn or Fe atom below parallel spins. The list leaves out further states, from +39 up.", "In its magnetic order, a distortion strains the crystal by up to 0.6% and shifts atoms by up to 0.07 Å, which is averaged out in the structure that is given."]}}